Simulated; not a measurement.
{"fragment": "Ni(iPr-amd)2", "formula": "NiC16H34N4", "covered_by": "CH3*, 12 in the cell, or 7.3 a nm²", "abbreviations": {"iPr-amd": "N,N'-diisopropylacetamidinate, C8H17N2"}, "face": "NiAl(110)", "about": "Part of a network of reactions for the thermal atomic layer deposition of NiAl on itself. The slab was cut from the crystal at rev-vdW-DF2's lattice (a = 2.881 Å), and is 6.2 Å thick, with its lowest 50% of atoms held and Al and Ni outermost. In rev-vdW-DF2 it had the lowest surface energy of 8 endings of 5 low-index faces that aren't polar, each in its smallest cell, at chemical potentials midway between those of the film's equilibria with its two neighbouring solids. In rev-vdW-DF2's tests of this slab with Cl, CO and an adatom, a finer k-mesh than the energies' moved an energy of adsorption by up to 0.02 eV (1.2%), a wider cell (where the site was the same) by 0.01 eV (1.1%), and more held layers by 0.04 eV (2.9%), where the percentages are of those energies' mean size.", "method": "Plane-wave PAW DFT in our DFT code. rev-vdW-DF2 made the structures and vibrations, from starts that learned potentials proposed, and r²SCAN+rVV10, optB88-vdW and RPBE are single points on those structures. optB88-vdW is close kin to rev-vdW-DF2, so their agreement shows little. RPBE has no dispersion, so it binds large fragments too weakly, to the slab and to each other. A star marks what is adsorbed. Energies are electronic, with no zero-point energy unless they say so. PET-MAD ran with D3 dispersion. The slab is Al56Ni56, with its lowest 56 atoms held, in a cell of 1.64 nm² by 27.5 Å, with a dipole correction. Its k-mesh is 2×2 shifted for structures and 3×3 for energies, which are extrapolated from a Gaussian smearing of 0.2 eV. Each energy had a search for lower electronic states. rev-vdW-DF2's also tested for a magnet, and the other methods have spin only where it found one. In a bond or a structure the slab's atoms are marked (s) and the layer's (l), and z is from the slab's highest atom under the layer alone. Atoms count as bonded within 1.22 times the sum of their covalent radii plus 0.1 Å, and hollows of different stacking aren't told apart. Wavenumbers are with the slab held still, so by the reduced mass the stretch of a bond to one of its atoms is too low, by up to about half where that atom is much the lighter. The layer is held still too, so the stretch of a heavy atom's bond to one of its light atoms can be several times too low. The layer's copies are spectators, and whatever the equation names is added to them. Every structure has that same count, which stay whole on the slab but are arranged anew, and its energy is taken against the layer alone, as its own search arranged it, which needn't be the lowest way. What is added can squeeze the spectators into the rest of a small cell, which can cost more than on a wide face at this coverage. Only a metal atom that is added, bare or in a complex, may bond to spectators, and not if one of its ligands is their like. Any other bond to one counts as another species, and so as another step. Whether such a layer would form, or last at a process's temperature, isn't tested here.", "the_layer_alone_in_rev-vdW-DF2": {"copies_by_their_bonds": {"C to 1 Al": 7, "C to 1 Al and 2 Ni": 5}}, "known_errors": ["Against 9 binding energies of H, O and small molecules on Ru, Rh and Ir, derived from measurements, the mean absolute error was 0.33 eV (29% of the mean size) in rev-vdW-DF2, 0.49 (43%) in r²SCAN+rVV10, 0.33 (29%) in optB88-vdW and 0.29 (25%) in RPBE. In rev-vdW-DF2, all of them were too strong. RPBE's error is mostly that of NH₃ and two alkanes, which it binds too weakly or not at all. In rev-vdW-DF2, 7 differences between them of over 0.2 eV (0.61 on average) were 25% off, and 100% had the right sign. So rev-vdW-DF2 missed our pass mark (0.2 eV and 25%, with differences under 50% off and 85% right in sign). Trends between faces are barely tested. No measured case had a halogen, a precursor or a large ligand, or was on Mo or a compound.", "In all 26 whole reactions that were checked against tabulated enthalpies (of metal halides, carbonyls and RuO₄), all four methods put the way from the gaseous precursor to the film too far uphill, by a mean 1.6 to 1.9 eV a molecule (47% to 57% of the mean size). Their spread doesn't show this error, and how it's shared among the steps is unknown.", "That check is of clean faces. Among spectators only two values were checked, water's binding among O on Ru and CO's barrier to burning among O on Rh (with 0.44 of a layer, against the measured 0.5), and the mean absolute error was 0.18 eV (20% of the mean size) in rev-vdW-DF2, 0.33 (37%) in r²SCAN+rVV10, 0.18 (21%) in optB88-vdW and 0.27 (30%) in RPBE. These are too few for a pass.", "A lower arrangement may exist. A fragment that is no step's reactant has seldom had such a start.", "Of 161 random states and tops on covered faces, a search twice as long from another seed found one lower by over 0.1 eV for 29 (18%), by 1.12 eV at most, and only a higher one for 25. It found one for 1 of the 2 that had none.", "In 14 random cases with no spin in the narrower cells, VASP's r²SCAN+rVV10 gave the saddles' heights over their two ends within 0.008 eV of this program's on average (1.0% of their mean size), and 0.04 eV at worst."], "search": "The learned potential PET-MAD relaxed 56 starts, and then 32 changes to the lowest. The starts brought the free molecule down onto the layer or into a hole in it, or took its poses from the clean face, so a lower form may lie behind a barrier. One more had DFT's state on the clean face, held while the spectators settled. Another learned potential relaxed the lowest again. DFT relaxed 4 of the proposed structures.", "reaction": "Ni(iPr-amd)2(g) → Ni(iPr-amd)2*", "its_energy_eV": {"covered": {"rev-vdW-DF2": -1.06, "r²SCAN+rVV10": -1.23, "optB88-vdW": -1.44, "RPBE": 0.92, "range": "2.36 eV, 203% of their mean size (0.38 eV without RPBE)", "signs": "differ, but only by RPBE's"}, "clean": {"rev-vdW-DF2": -2.07, "r²SCAN+rVV10": -2.23, "optB88-vdW": -2.36, "RPBE": 1.0}}, "rise_from_the_clean_face_eV": {"rev-vdW-DF2": 1.01, "r²SCAN+rVV10": 1.0, "optB88-vdW": 0.92, "RPBE": -0.08, "range": "1.09 eV, 145% of their mean size (0.09 eV without RPBE)", "signs": "differ, but only by RPBE's"}, "in_rev-vdW-DF2": {"bonded": "it lies clear of the slab", "bonded_on_the_clean_face": "Ni to 2 Al and 2 Ni; N to 1 Al (×2)", "bonds_to_the_slab_Å": "none, and the nearest contact is 3.16 Å", "own_bonds_Å": {"C2–C6": 1.5, "Ni1–N7": 1.92, "C6–N7": 1.34, "N7–C8": 1.46, "C8–C10": 1.53, "C8–C14": 1.53, "Ni1–N18": 1.93, "C6–N18": 1.33, "N18–C19": 1.46, "C19–C21": 1.53, "C19–C25": 1.53, "Ni1–C33": 2.36, "C29–C33": 1.5, "Ni1–N34": 1.95, "C33–N34": 1.33, "N34–C35": 1.46, "C35–C37": 1.53, "C35–C41": 1.53, "Ni1–N45": 1.91, "C33–N45": 1.34, "N45–C46": 1.46, "C46–C48": 1.54, "C46–C52": 1.53}, "bader_charge_e": 0.06, "bader_charges_e": {"Ni1": 0.86, "C2": 0.01, "C6": 1.03, "N7": -1.11, "C8": 0.39, "C10": 0.02, "C14": 0.02, "N18": -1.13, "C19": 0.39, "C21": 0.01, "C25": 0.03, "C29": 0.0, "C33": 1.0, "N34": -1.09, "C35": 0.38, "C37": 0.03, "C41": 0.02, "N45": -1.11, "C46": 0.39, "C48": 0.02, "C52": 0.02}, "work_function_eV": {"the_layer_alone": 4.2, "with_it": 3.56}, "wavenumbers_cm-1": "24 28 36 39 41 50 55 58 68 74 80 89 98 106 109 117 123 131 143 147 153 170 179 196 201 212 219 227 233 245 246 258 264 282 283 296 307 317 378 387 397 402 411 421 431 443 449 475 499 523 531 534 561 606 669 786 799 815 818 861 864 891 894 896 897 911 917 918 920 923 930 988 997 1002 1003 1037 1053 1106 1107 1108 1112 1116 1122 1142 1148 1153 1160 1179 1188 1290 1291 1299 1308 1315 1321 1328 1337 1338 1340 1340 1342 1344 1348 1354 1360 1362 1364 1407 1411 1421 1423 1424 1427 1427 1428 1433 1434 1436 1436 1437 1440 1448 1450 1451 1454 1455 1461 1474 1491 1495 1509 2891 2905 2912 2930 2934 2937 2939 2942 2946 2946 2946 2948 2953 2976 2991 2993 3001 3001 3003 3004 3006 3007 3008 3008 3012 3014 3019 3020 3031 3034 3037 3047 3057 3074", "to_the_nearest_spectators_Å": ["H54–H(l) 2.06", "H24–H(l) 2.12", "H55–H(l) 2.23"], "structure_Å": "Ni1 0.00 0.00 5.11; C2 -1.54 3.55 5.44; H3 -0.77 4.33 5.46; H4 -2.19 3.75 4.58; H5 -2.15 3.62 6.35; C6 -0.93 2.18 5.32; N7 0.37 1.88 5.19; C8 1.50 2.72 5.58; H9 2.36 2.05 5.59; C10 1.82 3.80 4.53; H11 1.94 3.34 3.53; H12 2.76 4.31 4.78; H13 1.03 4.56 4.45; C14 1.39 3.29 7.00; H15 0.60 4.05 7.09; H16 2.34 3.76 7.29; H17 1.17 2.48 7.71; N18 -1.62 1.04 5.29; C19 -3.07 0.99 5.14; H20 -3.42 2.02 4.95; C21 -3.46 0.14 3.92; H22 -4.56 0.03 3.87; H23 -3.00 -0.85 3.97; H24 -3.13 0.62 2.99; C25 -3.75 0.50 6.42; H26 -3.46 -0.53 6.66; H27 -3.47 1.14 7.27; H28 -4.84 0.53 6.31; C29 1.73 -3.44 5.21; H30 2.69 -3.44 4.67; H31 1.12 -4.26 4.82; H32 1.95 -3.64 6.27; C33 1.02 -2.12 5.03; N34 -0.29 -1.92 5.20; C35 -1.07 -2.85 6.03; H36 -0.53 -3.81 6.05; C37 -2.45 -3.14 5.45; H38 -2.95 -3.92 6.03; H39 -3.09 -2.25 5.47; H40 -2.37 -3.48 4.40; C41 -1.14 -2.33 7.47; H42 -1.75 -3.00 8.10; H43 -1.59 -1.32 7.49; H44 -0.14 -2.26 7.91; N45 1.59 -0.97 4.68; C46 3.03 -0.76 4.67; H47 3.50 -1.69 4.30; C48 3.57 -0.51 6.08; H49 3.09 0.38 6.53; H50 3.36 -1.36 6.74; H51 4.66 -0.35 6.06; C52 3.42 0.34 3.69; H53 2.86 1.26 3.87; H54 3.23 0.04 2.65; H55 4.50 0.57 3.78; H(l) 3.29 -1.77 1.65; H(l) -1.77 2.12 2.34; H(l) 5.26 2.10 2.36"}, "notes": ["Ni(iPr-amd)2* is bound differently on the clean face (Ni to 2 Al and 2 Ni; N to 1 Al (×2)), so the two faces' values are of unlike states."], "run_times": ["a search for a fragment's layers with the learned potential PET-MAD (208 atoms): 7,229 s on 16 vCPUs (AMD EPYC).", "anneals by molecular dynamics, and relaxations with a learned potential, and not DFT (160 atoms): 161 s on one shared H100.", "relaxations with a learned potential, and not DFT, 2 runs (160 to 215 atoms): 2 to 3 s each on one shared H100.", "rev-vdW-DF2 relaxation of a slab in our DFT code, 8 runs (160 to 215 atoms): 158 to 1,629 s each on 16 vCPUs (AMD EPYC, Intel Xeon).", "rev-vdW-DF2 single point on a slab in our DFT code, with a search for lower electronic states, 3 runs (160 atoms): 44 to 1,253 s each on 16 vCPUs (AMD EPYC, Intel Xeon).", "a search for a fragment's poses with the learned potential PET-MAD (167 atoms): 935 s on 16 vCPUs (AMD EPYC).", "a search for a fragment's poses among spectators with the learned potential PET-MAD (215 atoms): 2,063 s on 16 vCPUs (AMD EPYC).", "a search for spectators' places around a held fragment with the learned potential PET-MAD (215 atoms): 362 s on 16 vCPUs (AMD EPYC).", "r²SCAN+rVV10 single point on a slab in our DFT code, with a search for lower electronic states (160 atoms): 248 s on 16 vCPUs (AMD EPYC).", "optB88-vdW single point on a slab in our DFT code, with a search for lower electronic states (160 atoms): 165 s on 16 vCPUs (AMD EPYC).", "RPBE single point on a slab in our DFT code, with a search for lower electronic states (160 atoms): 100 s on 16 vCPUs (AMD EPYC).", "rev-vdW-DF2 single point on a slab in our DFT code, with a search for lower electronic states (215 atoms): 296 s on 32 vCPUs (AMD EPYC).", "rev-vdW-DF2 force constants of an adsorbate by finite differences in our DFT code, 10 runs (215 atoms): 1,046 to 2,655 s each on 16 vCPUs (AMD EPYC, Intel Xeon).", "r²SCAN+rVV10 single point on a slab in our DFT code, with a search for lower electronic states (215 atoms): 355 s on 32 vCPUs (AMD EPYC).", "optB88-vdW single point on a slab in our DFT code, with a search for lower electronic states (215 atoms): 120 s on 32 vCPUs (Intel Xeon).", "RPBE single point on a slab in our DFT code, with a search for lower electronic states (215 atoms): 92 s on 32 vCPUs (Intel Xeon)."]}